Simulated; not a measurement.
{"formula": "BaNi2Ge2", "space_group": "Pnma", "property": "surface energy and work function", "of": {"face": "(1 0 0)", "termination": "2 Ge, with BaNi2 at 0.37 Å beneath it as cut"}, "method": {"name": "r²SCAN on a slab", "program": "dft", "known_error": "In our r²SCAN tests, work functions were 0.2 eV too low on average and up to 0.7 (37 faces of 16 crystals), and five elements' mean surface energies within 21% of measurement; compounds' are untested."}, "notes": ["The slab has no spin, so any moment that Ni would take up at the face is left out.", "The surface stress is rough: in our test on one face of a metal, it went from 0.8 to 1.9 N/m with the mesh and the thickness.", "The cut breaks 16.2 Ba–Ge (3.34 to 3.75 Å), 8.1 Ni–Ge (2.36 Å), 4.0 Ba–Ba (4.15 Å), 4.0 Ba–Ni (3.75 Å), 4.0 Ge–Ge (2.80 Å) and 4.0 Ni–Ni (2.74 Å) bonds per nm², for the two new faces together.", "The slab is bare and stoichiometric. A learned potential (PET-OMat) chose its cut and starting positions, from which r²SCAN relaxed it. A reconstruction may have been missed, and no other thickness was tried."], "values": {"surface_energy_J_per_m2": 1.04, "work_function_eV": 4.1, "tensile_surface_stress_averaged_over_directions_N_per_m": 1.0, "outer_atoms_move_out_from_slab_middle_A": {"Ge": 0.09}}, "structure": {"cell": {"a": 8.301, "b": 11.578, "c": 4.265}, "sites": [["Ba", "4c", 0.1407, 0.25, 0.2429], ["Ni", "8d", 0.1451, 0.5018, 0.8468], ["Ge", "8d", 0.0988, 0.5774, 0.3376]], "relaxed_in": "r²SCAN", "starting_structure": "a calculated one from the Open Quantum Materials Database", "slab": {"atoms": 40, "thickness_A": 16.6, "surface_cell": {"a": 4.27, "b": 11.58, "gamma": 90.0}}}, "ground_state": {"method": "r²SCAN", "program": "dft", "energy_above_hull_meV_per_atom": 0, "magnetic_order": "none"}, "run_times": {"this_property": ["The learned potential PET-OMat, first guess at the structure, which DFT may not use (20 atoms): 11 s on 4 vCPUs (AMD EPYC).", "The learned potential PET-OMat, screening and relaxations of candidate slabs, 3 runs (at most 112 atoms): from 76 s (1 face) to 4.5 min (13 faces) on 16 vCPUs (AMD EPYC), summing to 7.7 min.", "r²SCAN relaxation in a fixed cell, 3 runs (40 atoms, cell with vacuum): from 49 s (36 k-points, 4 steps) to 87 s (27 k-points, 5 steps) on 16 vCPUs (AMD EPYC), summing to 3.3 min.", "r²SCAN single point, 6 runs: from 44 s (20 atoms, 520 k-points) to 1.8 min (40 atoms, 294 k-points) on 16 vCPUs, summing to 6.6 min.", "Together these used 4.7 vCPU-hours.", "These runs were for 3 cuts of its faces together."]}}